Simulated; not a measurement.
{"formula": "SrRhZnIn", "space_group": "R3m", "property": "electric field gradients and quadrupole couplings", "method": {"name": "r²SCAN", "program": "dft", "known_error": "In our tests on 74 crystals, 83 quadrupole couplings of various elements lay typically 10% from the measured ones, and within 25% four times in five, though small ones can be far off."}, "notes": ["The gradients are for atoms at rest. Vzz is the tensor's principal value of largest size. A coupling is the size of eQVzz/h, for the isotope's tabulated quadrupole moment Q (Stone, IAEA, INDC(NDS)-0833, 2021).", "Spin–orbit coupling is left out, which can move the gradients at and beside In. In our tests it moved some heavy elements' by next to nothing, and Bi's in Bi₂Se₃ by over half."], "caution": "Some of these results are doubtful; see the notes after them.", "structure": {"cell": {"a": 4.395, "c": 17.452}, "sites": [["Sr", "3a", 0, 0, 0], ["Rh", "3a", 0, 0, 0.2013], ["Zn", "3a", 0, 0, 0.5427], ["In", "3a", 0, 0, 0.8046]], "relaxed_in": "r²SCAN", "starting_structure": "a calculated one from the Alexandria database"}, "values": {"sites": {"Sr": {"Vzz_1e21_V_per_m2": -5.85, "asymmetry": 0.0, "isotope": "87Sr", "quadrupole_coupling_size_MHz": 43.1, "highest_NQR_line_MHz": 7.19}, "Rh": {"Vzz_1e21_V_per_m2": 2.37, "asymmetry": 0.0}, "Zn": {"Vzz_1e21_V_per_m2": 8.09, "asymmetry": 0.0, "isotope": "67Zn", "quadrupole_coupling_size_MHz": 23.9, "highest_NQR_line_MHz": 7.16}, "In": {"Vzz_1e21_V_per_m2": 0.21, "asymmetry": 0.0, "Vzz_axis": "along c", "isotope": "115In", "quadrupole_coupling_size_MHz": 3.96, "highest_NQR_line_MHz": 0.66}}}, "ground_state": {"method": "r²SCAN", "program": "dft", "energy_above_hull_meV_per_atom": 86, "magnetic_order": "none"}, "notes_on_the_results": {"notes": ["By Löwdin's projections, In's p orbital along the axis of Vzz holds 0.90 electrons, and the two across it 0.76 each on average. These counts move charge from anions to cations, so they compare only between sites with like neighbours, and to about 0.03 electron. In our tests an imbalance of under 0.2 electron followed the gradient poorly.", "At Sr, Rh and Zn, a coarser mesh of k-points may change the gradient by up to a quarter, or by 0.04 × 10²¹ V/m² where it is small."]}, "run_times": {"this_property": ["r²SCAN single point with electric field gradients, 2 runs (4 atoms): 17 s (5,324 k-points) and 30 s (12,800 k-points) on 16 vCPUs (AMD EPYC).", "r²SCAN single point (4 atoms, 2,560 k-points): 35 s on 4 vCPUs (AMD EPYC).", "Together these used 15 vCPU-minutes."]}}